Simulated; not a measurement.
{"formula": "CaAcPuO6", "space_group": "P-31c", "property": "electric field gradients and quadrupole couplings", "method": {"name": "r²SCAN+U (U = 1 eV on Pu)", "program": "dft", "known_error": "In our tests on 74 crystals, none a known magnet or with a U, 83 quadrupole couplings lay typically 10% from the measured ones, but small ones can be far off, and in four salts with nearly degenerate d orbitals Fe's Mössbauer splittings were mostly 1.6 to 3 times too large."}, "notes": ["The gradients are for atoms at rest. Vzz is the tensor's principal value of largest size. A coupling is the size of eQVzz/h, for the isotope's tabulated quadrupole moment Q (Stone, IAEA, INDC(NDS)-0833, 2021).", "Spin–orbit coupling is left out, which can move the gradients at and beside Pu. In our tests it moved some heavy elements' by next to nothing, and Bi's in Bi₂Se₃ by over half.", "We haven't compared a gradient at Ac with measurement, so the known error doesn't cover it.", "The gradients are those of the magnetic state, whose order, uneven filling of the orbitals or slight distortion can give a site a gradient or an asymmetry that the structure's symmetry forbids. Where it makes a site's atoms differ, the largest is given. An NQR line leaves out the hyperfine field of that order, which would split it.", "The remaining notes are on the crystal's structure and ground state.", "With spin–orbit coupling a gap in r²SCAN+U is usually too narrow, so it needn't be nearer the real one than the gap without.", "r²SCAN+U can choose the wrong magnetic order, or give one to a crystal that really has none."], "caution": "The crystal's structure or ground state is in some doubt; see the notes after the results.", "structure": {"cell": {"a": 5.777, "c": 10.197}, "sites": [["Ca", "2c", "1/3", "2/3", 0.25], ["Ac", "2b", 0, 0, 0], ["Pu", "2d", "2/3", "1/3", 0.25], ["O", "12i", 0.0418, 0.3812, 0.6412]], "relaxed_in": "r²SCAN+U (U = 1 eV on Pu)", "starting_structure": "a calculated one from the Alexandria database"}, "values": {"sites": {"Ca": {"Vzz_1e21_V_per_m2": 2.66, "asymmetry": 0.0, "isotope": "43Ca", "quadrupole_coupling_size_MHz": 2.63, "highest_NQR_line_MHz": 0.563}, "Ac": {"Vzz_1e21_V_per_m2": 3.43, "asymmetry": 0.0}, "Pu": {"Vzz_1e21_V_per_m2": null}, "O": {"Vzz_1e21_V_per_m2": 5.08, "asymmetry": 0.05, "Vzz_axis": "towards a neighbouring Pu", "isotope": "17O", "quadrupole_coupling_size_MHz": 3.15, "highest_NQR_line_MHz": 0.943}}}, "ground_state": {"method": "r²SCAN+U", "program": "dft", "energy_above_hull_meV_per_atom": 34, "magnetic_order": "antiferromagnetic"}, "notes_on_the_results": {"notes": ["In 10²¹ V/m², Vzz comes out as +12.8 (asymmetry 0.00) at Pu. That isn't given as a value, since the f shell may be partly filled, and this calculation can't be relied on for which of its orbitals are filled.", "Among the atoms of O, Vzz lies along 6 different directions.", "By Löwdin's projections, O's p orbital along the axis of Vzz holds 1.48 electrons, and the two across it 1.63 each on average. These counts move charge from anions to cations, so they compare only between sites with like neighbours, and to about 0.03 electron. In our tests an imbalance of under 0.2 electron followed the gradient poorly.", "The remaining notes are on the crystal's structure and ground state.", "The ground state's moments on plutonium are the spins alone, without the orbital moments that spin–orbit coupling brings. The real moments on plutonium, and their order, may be quite different, or they may vanish.", "The electrons with a U may settle in several states, and this is the lowest that a search found in this cell."]}, "run_times": {"this_property": ["r²SCAN+U single point with electric field gradients (18 atoms, 196 k-points, spin-polarised): 32 s on 16 vCPUs (AMD EPYC).", "r²SCAN+U single point (18 atoms, 196 k-points, spin-polarised): 38 s on 16 vCPUs (AMD EPYC).", "Together these used 19 vCPU-minutes."]}}